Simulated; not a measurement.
{"formula": "ScPtGaGe", "space_group": "C2/m", "property": "Bader charges", "method": {"name": "r²SCAN, with Bader's analysis of the density", "program": "our DFT code", "known_error": "In our tests on over 100 crystals, our DFT code's and VASP's mean charges of an element differed by 0.01 e in the median, and by about 0.3 e at most, in perchlorates, where our DFT code's match a calculation with all the electrons."}, "notes": ["A Bader charge is not an oxidation state: in a salt it's usually smaller, and in an alloy it also counts how the atoms share the space.", "Our own script averages the atoms' charges, and gives any maximum of the density on a bond between two like atoms of a non-metal or metalloid to those atoms.", "Electrons between the atoms, as in an electride, count as an atom's unless the density has a maximum there.", "The values leave out spin–orbit coupling."], "structure": {"cell": {"a": 9.857, "b": 4.218, "c": 6.524, "beta": 91.42}, "sites": [["Sc", "4i", 0.0832, 0, 0.2476], ["Pt", "4i", 0.201, 0, 0.7412], ["Ga", "4i", 0.372, 0, 0.0447], ["Ge", "4i", 0.3755, 0, 0.4552]], "relaxed_in": "r²SCAN", "starting_structure": "a calculated one from the Open Quantum Materials Database"}, "values": {"mean_charges_e": {"Sc": 1.59, "Pt": -1.51, "Ga": 0.07, "Ge": -0.14}, "mean_basin_volumes_Å3": {"Sc": 11.4, "Pt": 23.2, "Ga": 16.1, "Ge": 17.1}}, "ground_state": {"method": "r²SCAN", "program": "our DFT code", "energy_above_hull_meV_per_atom": 68, "magnetic_order": "none"}, "run_times": {"this_property": ["Our DFT code, r²SCAN single point with Bader charges (8 atoms, 648 k-points): 14 s on 16 vCPUs (AMD EPYC)."]}}